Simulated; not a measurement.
{"step": "CoCp(CO)* → Co(Cp)* + CO*", "abbreviations": {"Cp": "cyclopentadienyl, C5H5"}, "face": "CoSi(100)", "about": "Part of a network of reactions for the thermal atomic layer deposition of CoSi on itself. The slab was cut from the crystal at rev-vdW-DF2's lattice (a = 4.419 Å), and is 7.5 Å thick, with its lowest 50% of atoms held and Co and Si outermost. In rev-vdW-DF2 it had the lowest surface energy, by only 1 to 3%, of 29 endings of 6 low-index faces that aren't polar, each in its smallest cell, at chemical potentials midway between those of the film's equilibria with its two neighbouring solids. In rev-vdW-DF2's tests of this slab with Cl, CO and an adatom, a finer k-mesh than the energies' moved an energy of adsorption by up to 0.008 eV (0.5%), a wider cell (where the site was the same) by 0.005 eV (0.3%), and more held layers by 0.01 eV (0.7%), where the percentages are of those energies' mean size. The clean slab has no moment in rev-vdW-DF2, but r²SCAN+rVV10 has a magnetic state that is 20 meV an atom lower, which isn't used.", "method": "Plane-wave PAW DFT in our DFT code. rev-vdW-DF2 made the structures and vibrations, from starts that learned potentials proposed, and r²SCAN+rVV10, optB88-vdW and RPBE are single points on those structures. optB88-vdW is close kin to rev-vdW-DF2, so their agreement shows little, and RPBE has no dispersion, so it binds large fragments too weakly. A star marks what is adsorbed. Each fragment is alone in its cell on a clean face, where a film that grows is crowded and rough. Energies are electronic, with no zero-point energy unless they say so. The slab is Co48Si48, with its lowest 48 atoms held, in a cell of 1.17 nm² by 25 Å, with a dipole correction. Its k-mesh is 2×2 shifted for structures and 3×3 for energies, which are extrapolated from a Gaussian smearing of 0.2 eV. Each energy had a search for lower electronic states. rev-vdW-DF2's also tested for a magnet, and the other methods have spin only where it found one. Wavenumbers are with the slab held still, so by the reduced mass the stretch of a bond to one of its atoms is too low, by up to about half where that atom is much the lighter. Reactants and products are each at their lowest found, and apart, from runs that aren't among those timed here. Atoms count as bonded within 1.22 times the sum of their covalent radii plus 0.1 Å, and hollows of different stacking aren't told apart.", "search": "The learned potential PET-MAD began 18 scans and 40 guesses with the bonds half made, and refined the lowest, which it also tried at 24 other places. Another learned potential climbed from 32 copies of the lowest tops. DFT tried 1 of the lowest paths, and a lower one may exist. Moves between sites and conformers are taken to be faster than the step. One calculator jumped between all these structures, which is the likely cause of any warning on its trajectory's energy.", "known_errors": ["Against 15 barriers of small molecules on Ru, Rh, Ir and NiAl, derived from measurements (three are those of functionals that match molecular beams, one of them RPBE), the mean absolute error was 0.41 eV (46% of the mean size) in rev-vdW-DF2, 0.50 (55%) in r²SCAN+rVV10, 0.35 (39%) in optB88-vdW and 0.16 (18%) in RPBE. On average rev-vdW-DF2 put the 7 from the gas 0.56 eV (77%) too low, the 5 splittings on the surface 0.29 eV (31%) too low and the 3 recombinations 0.28 eV (22%) too high. In rev-vdW-DF2, 29 differences between them of over 0.2 eV (0.87 on average) were 58% off, and 86% had the right sign. So rev-vdW-DF2 missed our pass mark (0.2 eV and 25%, with differences under 50% off and 85% right in sign). RPBE met it. Trends between faces are barely tested. No measured case had a halogen, a precursor or a large ligand, or was on Mo or a silicide.", "In all 26 whole reactions that were checked against tabulated enthalpies (of metal halides, carbonyls and RuO₄), all four methods put the way from the gaseous precursor to the film too far uphill, by a mean 1.6 to 1.9 eV a molecule (47% to 57% of the mean size). Their spread doesn't show this error, and how it's shared among the steps is unknown.", "A random 162 steps were searched again on PET-MAD alone, about three times as hard and from another seed. In rev-vdW-DF2 its top was over 0.1 eV lower (about 14% of a typical barrier) in 24, and that much higher in 11. Only 10 of the lower ones were converged saddles that lead to the products, and those were at most 0.5 eV lower.", "As a test of the program alone, VASP made r²SCAN+rVV10 single points on the same structures for 1099 steps of smaller fragments without spin. Its barriers differed from our DFT code's by a mean 0.004 eV (0.6% of their mean size), and by at most 0.03."], "outcome": "The top is a saddle that was converged on DFT's forces, with a negative curvature along its mode. DFT relaxations from its two sides gave the structures before and after it. Those could stop at 0.05 eV/Å, so either may be a shelf and no true minimum.", "top_above_the_reactants_eV": {"rev-vdW-DF2": 0.2, "r²SCAN+rVV10": 0.31, "optB88-vdW": 0.2, "RPBE": 0.36, "range": "0.16 eV, 60% of their mean size (0.11 eV without RPBE)"}, "reaction_energy_eV": {"rev-vdW-DF2": -0.64, "r²SCAN+rVV10": -0.68, "optB88-vdW": -0.66, "RPBE": -0.76, "range": "0.12 eV, 18% of their mean size (0.04 eV without RPBE)", "signs": "agree"}, "rates": {"about": "By transition-state theory, at kT/h over the highest in free energy of the top and the two sides, with no tunnelling, diffusion or count of equivalent paths. Where two fragments meet, a constant is per site, and is to be multiplied by both coverages. The adsorbate's atoms vibrate harmonically on a rigid slab, with imaginary modes and those under 50 cm⁻¹ raised to that, which understates the entropy of what is loosely bound.", "°C": [200, 300, 400], "forward": {"rev-vdW-DF2_zero_point_change_to_the_top_eV": -0.03, "rev-vdW-DF2_prefactor_over_the_top_at_300_°C_per_s": "3.0e+12", "log10_rate_constant_per_s": {"rev-vdW-DF2": [10.7, 11.0, 11.3], "r²SCAN+rVV10": [9.5, 10.0, 10.4], "optB88-vdW": [10.7, 11.0, 11.2], "RPBE": [8.9, 9.6, 10.0], "range": [1.8, 1.4, 1.3], "range_without_RPBE": [1.2, 1.0, 0.9]}}, "backward": {"rev-vdW-DF2_zero_point_change_to_the_top_eV": -0.05, "rev-vdW-DF2_prefactor_over_the_top_at_300_°C_per_s": "7.0e+11", "log10_rate_constant_per_s": {"rev-vdW-DF2": [3.4, 4.9, 5.9], "r²SCAN+rVV10": [1.7, 3.5, 4.7], "optB88-vdW": [3.1, 4.6, 5.7], "RPBE": [0.3, 2.4, 3.8], "range": [3.1, 2.5, 2.1], "range_without_RPBE": [1.7, 1.4, 1.2]}}}, "in_rev-vdW-DF2": {"apart": {"CoCp(CO)*": "Co to 2 Co and 1 Si; C to 1 Co", "Co(Cp)*": "Co to 3 Co and 2 Si", "CO*": "C to 1 Co"}, "along_the_path": {"before": {"eV_against_the_top_on_the_structures_mesh": -0.01, "parting_Co1–C12_Å": 2.03, "bonded": "Co to 3 Co and 2 Si; C to 1 Co (×3)"}, "top": {"eV_against_the_top_on_the_structures_mesh": 0.0, "parting_Co1–C12_Å": 2.27, "bonded": "Co to 3 Co and 2 Si; C to 1 Co (×3)"}, "after": {"eV_against_the_top_on_the_structures_mesh": -0.6, "parting_Co1–C12_Å": 3.24, "bonded": "Co to 3 Co and 2 Si; C to 1 Co"}}, "at_the_top": {"bonds_to_the_slab_Å": {"Co1–Si(s)": [2.21, 2.22], "Co1–Co(s)": [2.57, 2.64, 2.7], "C6–Co(s)": [2.14], "C8–Co(s)": [2.12], "C12–Co(s)": [1.77]}, "own_bonds_Å": {"Co1–C2": 1.99, "Co1–C4": 2.16, "C2–C4": 1.43, "C4–C6": 1.46, "C6–C8": 1.44, "Co1–C10": 2.12, "C2–C10": 1.42, "C8–C10": 1.49, "Co1–C12": 2.27, "C12–O13": 1.17}, "bader_charge_e": -0.61, "bader_charges_e": {"Co1": 0.05, "C2": -0.1, "C4": -0.1, "C6": -0.11, "C8": -0.18, "C10": -0.12, "C12": 0.78, "O13": -1.12}, "work_function_eV": {"clean": 4.79, "with_it": 4.54}, "d_band_centre_of_the_bonded_atoms_when_clean_eV": -1.15, "largest_move_of_a_slab_atom_Å": 0.28, "wavenumbers_cm-1": "88i 59 83 101 128 181 199 209 273 294 310 406 435 465 559 589 737 767 787 792 827 878 880 948 967 1017 1039 1064 1221 1268 1294 1366 1381 1873 3009 3092 3107 3121 3137", "structure_Å": "Co1 0.00 0.00 1.21; C2 -0.42 -0.22 3.15; H3 -0.10 0.64 3.73; C4 0.36 -1.38 2.84; H5 1.37 -1.57 3.19; C6 -0.52 -2.41 2.30; H7 -0.36 -3.46 2.53; C8 -1.82 -1.81 2.09; H9 -2.74 -2.36 2.31; C10 -1.66 -0.38 2.47; H11 -2.49 0.33 2.50; C12 2.03 0.82 1.80; O13 2.30 1.09 2.91; Co(s) -1.62 0.17 -0.87; Si(s) 0.53 -0.82 -0.78; Si(s) -0.09 1.91 0.09; Co(s) 2.19 0.67 0.05; Co(s) -0.97 -2.31 0.21"}}, "run_times": ["a search for a fragment's poses with the learned potential PET-MAD (109 atoms): 1,239 s on 16 vCPUs (AMD EPYC).", "a search for a step's saddles with the learned potential PET-MAD (109 atoms): 2,024 s on 16 vCPUs (AMD EPYC).", "rev-vdW-DF2 search for a saddle and its ends in our DFT code, with the learned potential PET-MAD choosing the steps, 2 runs (109 atoms): 373 to 989 s each on 16 vCPUs (AMD EPYC).", "rev-vdW-DF2 relaxation of a slab in our DFT code (96 atoms): 26 s on 16 vCPUs (AMD EPYC).", "rev-vdW-DF2 single point on a slab in our DFT code, with a search for lower electronic states, 3 runs (96 to 109 atoms): 18 to 843 s each on 16 vCPUs (AMD EPYC).", "r²SCAN+rVV10 single point on a slab in our DFT code, with a search for lower electronic states, 2 runs (96 to 109 atoms): 173 to 195 s each on 16 vCPUs (AMD EPYC).", "optB88-vdW single point on a slab in our DFT code, with a search for lower electronic states, 2 runs (96 to 109 atoms): 42 to 54 s each on 16 vCPUs (AMD EPYC).", "RPBE single point on a slab in our DFT code, with a search for lower electronic states, 2 runs (96 to 109 atoms): 36 to 74 s each on 16 vCPUs (AMD EPYC).", "searches for saddles and their ends with a learned potential, and not DFT (109 atoms): 38 s on one shared H100.", "rev-vdW-DF2 force constants of an adsorbate by finite differences in our DFT code, 3 runs (109 atoms): 605 to 766 s each on 16 vCPUs (AMD EPYC, Intel Xeon)."]}